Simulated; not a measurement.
{"formula": "CrHfF6", "space_group": "I4/mmm", "property": "magnetic ordering temperature, exchange couplings and magnons", "method": {"name": "r²SCAN+U (U = 1 eV on Cr) fit to collinear orders' energies, with a classical Monte Carlo", "program": "The DFT code and UppASD 6.0.2", "known_error": "On oxides and fluorides with a U it was mostly too low, and came within a quarter of the measured ordering temperature for 7 of 9 in our first test but only 1 of 11 in a second, where it gave 0.1 to 2 times the measured one, and it was far too high for a ferromagnetic iodide."}, "notes": ["These values belong to the calculated collinear order, which may well not be the real one, and another order would have others.", "The couplings are from the energies of collinear orders, with the relaxed crystal held. 14 runs were made, in cells of up to 32 atoms. The k-meshes have 16 to 32 points.", "The model leaves out anisotropy, which can hold a collinear order against a small gain.", "The Curie–Weiss temperature is much rougher than an ordering temperature, and can have the wrong sign where couplings compete.", "A coupling's neighbours are the number of such pairs that an atom of its first site has, on average.", "With the same couplings, quantum spins S would have mean-field and Curie–Weiss temperatures (S + 1)/S times as large as these classical ones.", "With a U the couplings and magnons may still be too strong. Classical spins order too low, which can hide that in the temperature.", "The values leave out spin–orbit coupling.", "The remaining notes are on the crystal's structure and ground state.", "In our tests on five chlorides and bromides, the gap in r²SCAN with a U was up to 1.5 eV too narrow. We have tested no fluoride, whose gap may be several eV too narrow.", "r²SCAN+U can choose the wrong magnetic order, or give one to a crystal that really has none.", "With a U, an order of the d orbitals can distort a crystal far more than it really does."], "caution": "Some of these results are doubtful; see the notes after them.", "structure": {"cell": {"a": 5.682, "c": 8.569}, "sites": [["Cr", "2a", 0, 0, 0], ["Hf", "2b", 0, 0, 0.5], ["F", "4e", 0, 0, 0.2693], ["F", "8h", 0.2495, 0.2495, 0]], "relaxed_in": "r²SCAN+U (U = 1 eV on Cr)", "starting_structure": "a guess, made by putting other elements into another crystal's structure, and relaxing or resizing it with learned potentials"}, "values": {"neel_temperature_K": null, "mean_field_temperature_K": null, "curie_weiss_temperature_K": -4.6, "model_keeps_the_order": false, "magnon_bandwidth_meV": null, "mean_spins_with_what_they_induce_μB": {"Cr": 4.0}, "chief_couplings": [{"pair": "Cr–Cr", "distance_Å": 5.68, "neighbours": 4, "spins": "opposed", "J_meV": -0.14}, {"pair": "Cr–Cr", "distance_Å": 5.87, "neighbours": 8, "spins": "half opposed", "J_meV": -0.06}, {"pair": "Cr–Cr", "distance_Å": 8.04, "neighbours": 2, "spins": "parallel", "J_meV": -0.17}, {"pair": "Cr–Cr", "distance_Å": 8.04, "neighbours": 2, "spins": "parallel", "J_meV": 0.07}]}, "ground_state": {"method": "r²SCAN+U", "program": "dft", "energy_above_hull_meV_per_atom": 34, "magnetic_order": "antiferromagnetic"}, "notes_on_the_results": {"notes": ["Some of its fitted couplings may be false, so none of these values can be relied on.", "They are fitted to E = −Σ J e·e over pairs of unit vectors, so a positive J favours parallel spins. There are 5 couplings, out to 8.0 Å, which take in those of longer bonds. The fit misses the energies by 0.00 meV per spin, where those energies span 0.83 meV per spin. One of the orders lies 0.06 meV per spin below the calculated order.", "All of one atom's couplings add up to: Cr +0.37 meV. In such a sum each counts as positive where it favours this order. In the model, parallel spins lie 0.77 meV per spin above this order, with the structure held.", "Cooled in UppASD, the model ends in a spiral or canted state, 0.19 meV per spin below this order. That gain is 50.4% of the cooled state's energy. In that state the Cr–Cr pairs at 5.68 Å that are opposed in this order have a mean cosine of −0.27, and the Cr–Cr pairs at 8.04 Å that are parallel in this order have a mean cosine of +0.07.", "In a classical Monte Carlo (UppASD) the cooled state orders at 1.8 K, against 2.9 K in mean field. Since that state isn't the collinear order that was calculated, neither of its temperatures is given as a value.", "The fit has strong couplings of opposite signs at about 8.0 Å. They may stand in for a longer bond that it lacks, in which case its ordering temperature and magnons may be far off.", "The remaining notes are on the crystal's structure and ground state.", "The crystal's relaxation began in space group Fm-3m with 8 atoms in the primitive cell, and didn't keep that symmetry.", "The lowest calculated mixture of competing phases rests on the fitted energy of Cr, with which that metal's compounds are usually off by 0.1 eV for each of its atoms, and seldom by over 0.3. Alloys and other metal-rich compounds of Cr are left out in r²SCAN+U, and one of them might lower the mixture."]}, "run_times": {"this_property": ["r²SCAN+U single point, 9 runs (spin-polarised): from 22 s (16 atoms, 32 k-points) to 45 s (32 atoms, 16 k-points) on 4 vCPUs (AMD EPYC), summing to 5.2 min.", "r²SCAN+U single point, 5 runs (32 atoms, spin-polarised): from 14 s (3×3×3 k-mesh) to 23 s (16 k-points) on 16 vCPUs (AMD EPYC), summing to 90 s.", "UppASD, classical Heisenberg Monte Carlo temperature scan with the model's ground state (2 spins and 16 couplings per cell, supercells of some thousands of spins): 48 s on 16 vCPUs (AMD EPYC).", "Together these used 57 vCPU-minutes."]}}